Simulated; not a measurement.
{"step": "WCl5* → WCl4* + Cl*", "covered_by": "Si*, 18 in the cell, or 14.5 a nm²", "face": "tetragonal WSi₂(112)", "about": "Part of a network of reactions for the thermal atomic layer deposition of WSi2 on itself. The slab was cut from the crystal at rev-vdW-DF2's lattice (a = 3.226, c = 7.858 Å), and is 8.4 Å thick, with its lowest 57% of atoms held and Si outermost. In rev-vdW-DF2 it had the lowest surface energy of 19 endings of 9 low-index faces that aren't polar, each in its smallest cell, at chemical potentials midway between those of the film's equilibria with its two neighbouring solids. In rev-vdW-DF2's tests of this slab with Cl, CO and an adatom, a finer k-mesh than the energies' moved an energy of adsorption by up to 0.005 eV (0.3%), a wider cell (where the site was the same) by 0.04 eV (2.4%), and more held layers by 0.09 eV (5.5%), where the percentages are of those energies' mean size. Its outer atoms shift off their symmetric places, in patterns that lie within 0.02 eV a cell of one another. The film is taken to be this form of the crystal, though it may grow in another, or be amorphous.", "method": "Plane-wave PAW DFT in our DFT code. rev-vdW-DF2 made the structures and vibrations, from starts that learned potentials proposed, and r²SCAN+rVV10, optB88-vdW and RPBE are single points on those structures. optB88-vdW is close kin to rev-vdW-DF2, so their agreement shows little. RPBE has no dispersion, so it binds large fragments too weakly, to the slab and to each other. A star marks what is adsorbed. Energies are electronic, with no zero-point energy unless they say so. PET-MAD ran with D3 dispersion. The slab is W24Si60, with its lowest 48 atoms held, in a cell of 1.24 nm² by 27.5 Å, with a dipole correction. Its k-mesh is 2×2 shifted for structures and 3×3 for energies, which are extrapolated from a Gaussian smearing of 0.2 eV. Each energy had a search for lower electronic states. rev-vdW-DF2's also tested for a magnet, and the other methods have spin only where it found one. In a bond or a structure the slab's atoms are marked (s) and the layer's (l), and z is from the slab's highest atom under the layer alone. Atoms count as bonded within 1.22 times the sum of their covalent radii plus 0.1 Å, and hollows of different stacking aren't told apart. Wavenumbers are with the slab held still, so by the reduced mass the stretch of a bond to one of its atoms is too low, by up to about half where that atom is much the lighter. The layer is held still too, so the stretch of a heavy atom's bond to one of its light atoms can be several times too low. The layer serves as the surface. Its atoms stay near their places in the lowest arrangement found in which all touch the slab, and none of the slab's moves by over about 1.8 Å. Each energy is taken against that layer alone. Whatever the equation names is added to the whole layer. Whether such a layer would form, or last at a process's temperature, isn't tested here. Each reactant and product is at its lowest found, in a cell of its own with the whole layer.", "the_layer_alone_in_rev-vdW-DF2": {"copies_by_their_bonds": {"Si to 1 Si": 7, "Si to 2 Si and 1 W": 6, "Si to 2 Si": 2, "Si to 1 Si and 1 W": 1, "Si to 3 Si and 1 W": 1, "Si to 3 Si": 1}, "contacts_of_bonding_length_between_copies": {"Si–Si": 27}, "it_rebuilds_the_face": "It moves atoms of the slab by up to about 1.4 Å."}, "search": "The learned potential PET-MAD began 18 scans and 40 guesses with the bonds half made, and refined the lowest. DFT tried 2 of its lowest paths, and a lower one may exist. Moves between sites are taken to be faster than the step.", "known_errors": ["Against 15 barriers of small molecules on Ru, Rh, Ir and NiAl, derived from measurements (three are those of functionals that match molecular beams, one of them RPBE), the mean absolute error was 0.41 eV (46% of the mean size) in rev-vdW-DF2, 0.50 (55%) in r²SCAN+rVV10, 0.35 (39%) in optB88-vdW and 0.16 (18%) in RPBE. On average rev-vdW-DF2 put the 7 from the gas 0.56 eV (77%) too low, the 5 splittings on the surface 0.29 eV (31%) too low and the 3 recombinations 0.28 eV (22%) too high. In rev-vdW-DF2, 29 differences between them of over 0.2 eV (0.87 on average) were 58% off, and 86% had the right sign. So rev-vdW-DF2 missed our pass mark (0.2 eV and 25%, with differences under 50% off and 85% right in sign). RPBE met it. Trends between faces are barely tested. No measured case had a halogen, a precursor or a large ligand, or was on Mo or a silicide.", "In all 26 whole reactions that were checked against tabulated enthalpies (of metal halides, carbonyls and RuO₄), all four methods put the way from the gaseous precursor to the film too far uphill, by a mean 1.6 to 1.9 eV a molecule (47% to 57% of the mean size). Their spread doesn't show this error, and how it's shared among the steps is unknown.", "That check is of clean faces. Among spectators only two values were checked, water's binding among O on Ru and CO's barrier to burning among O on Rh (with 0.44 of a layer, against the measured 0.5), and the mean absolute error was 0.18 eV (20% of the mean size) in rev-vdW-DF2, 0.33 (37%) in r²SCAN+rVV10, 0.18 (21%) in optB88-vdW and 0.27 (30%) in RPBE. These are too few for a pass.", "A lower arrangement may exist. A fragment that is no step's reactant has seldom had such a start.", "Of 161 random states and tops on covered faces, a search twice as long from another seed found one lower by over 0.1 eV for 29 (18%), by 1.12 eV at most, and only a higher one for 25. It found one for 1 of the 2 that had none.", "In 14 random cases with no spin in the narrower cells, VASP's r²SCAN+rVV10 gave the saddles' heights over their two ends within 0.008 eV of this program's on average (1.0% of their mean size), and 0.04 eV at worst."], "outcome": "The top is a saddle that was converged on DFT's forces, with a negative curvature along its mode. DFT relaxations from its two sides gave the structures before and after it. Those could stop at 0.05 eV/Å, so either may be a shelf and no true minimum.", "top_above_the_reactants_eV": {"covered": {"rev-vdW-DF2": 0.2, "r²SCAN+rVV10": 0.26, "optB88-vdW": 0.17, "RPBE": 0.03, "range": "0.23 eV, 139% of their mean size (0.09 eV without RPBE)"}, "clean": {"rev-vdW-DF2": 0.1, "r²SCAN+rVV10": 0.07, "optB88-vdW": 0.08, "RPBE": -0.04}}, "top_above_the_free_molecule_eV": {"covered": {"rev-vdW-DF2": -2.65, "r²SCAN+rVV10": -2.98, "optB88-vdW": -2.75, "RPBE": -1.19, "range": "1.79 eV, 75% of their mean size (0.33 eV without RPBE)", "signs": "agree"}, "clean": {"rev-vdW-DF2": -2.8, "r²SCAN+rVV10": -3.12, "optB88-vdW": -2.8, "RPBE": -1.35}}, "top_above_the_products_eV": {"covered": {"rev-vdW-DF2": 1.03, "r²SCAN+rVV10": 1.0, "optB88-vdW": 1.26, "RPBE": 1.18, "range": "0.26 eV, 23% of their mean size (0.26 eV without RPBE)"}}, "reaction_energy_eV": {"covered": {"rev-vdW-DF2": -0.83, "r²SCAN+rVV10": -0.74, "optB88-vdW": -1.08, "RPBE": -1.15, "range": "0.41 eV, 43% of their mean size (0.34 eV without RPBE)", "signs": "agree"}}, "rise_of_the_top_from_the_clean_face_eV": {"rev-vdW-DF2": 0.15, "r²SCAN+rVV10": 0.14, "optB88-vdW": 0.05, "RPBE": 0.16, "range": "0.11 eV, 88% of their mean size (0.10 eV without RPBE)", "signs": "agree"}, "rates": {"about": "By transition-state theory, at kT/h over the highest in free energy of the top and the two sides, with no tunnelling, diffusion or count of equivalent paths. Where two fragments meet, a constant is per site, and is to be multiplied by both coverages. The adsorbate's atoms vibrate harmonically on a rigid slab, with imaginary modes and those under 50 cm⁻¹ raised to that, which understates the entropy of what is loosely bound. They leave out the layer's own vibrations and the entropy of its arrangements.", "°C": [200, 300, 400], "forward": {"rev-vdW-DF2_zero_point_change_to_the_top_eV": -0.01, "rev-vdW-DF2_prefactor_over_the_top_at_300_°C_per_s": "7.0e+12", "log10_rate_constant_per_s": {"rev-vdW-DF2": [10.8, 11.2, 11.4], "r²SCAN+rVV10": [10.2, 10.6, 11.0], "optB88-vdW": [11.0, 11.4, 11.6], "RPBE": [12.6, 12.6, 12.7], "range": [2.4, 2.0, 1.7], "range_without_RPBE": [0.8, 0.8, 0.6]}}, "backward": {"rev-vdW-DF2_zero_point_change_to_the_top_eV": -0.01, "rev-vdW-DF2_prefactor_over_the_top_at_300_°C_per_s": "4.5e+12", "log10_rate_constant_per_s": {"rev-vdW-DF2": [1.8, 3.7, 5.0], "r²SCAN+rVV10": [2.1, 4.0, 5.3], "optB88-vdW": [-0.7, 1.7, 3.3], "RPBE": [0.2, 2.4, 3.9], "range": [2.8, 2.3, 2.0], "range_without_RPBE": [2.8, 2.3, 2.0]}}, "from_the_gas": {"about": "Of an ideal gas that is trapped at every collision, and then either leaves or takes this step, on 15 sites a nm².", "collisions_per_site_and_s_at_10_Pa": [4200.0, 3900.0, 3600.0], "log10_chance_per_collision": {"rev-vdW-DF2": [0.0, 0.0, 0.0], "r²SCAN+rVV10": [0.0, 0.0, 0.0], "optB88-vdW": [0.0, 0.0, 0.0], "RPBE": [0.0, 0.0, 0.0], "range": [0.0, 0.0, 0.0], "range_without_RPBE": [0.0, 0.0, 0.0]}}}, "in_rev-vdW-DF2": {"apart": {"WCl5*": "W to 2 Si; Cl to 1 Si (×3)", "WCl4*": "W to 3 Si; Cl to 1 Si (×2)", "Cl*": "Cl to 1 Si"}, "along_the_path": {"before": {"eV_against_the_top_on_the_structures_mesh": -0.18, "parting_W1–Cl4_Å": 2.65, "bonded": "W to 2 Si; Cl to 1 Si (×3)"}, "top": {"eV_against_the_top_on_the_structures_mesh": 0.0, "parting_W1–Cl4_Å": 3.66, "bonded": "W to 2 Si; Cl to 1 Si (×2)"}, "after": {"eV_against_the_top_on_the_structures_mesh": -0.2, "parting_W1–Cl4_Å": 4.19, "bonded": "W to 2 Si; Cl to 1 Si (×2)"}}, "at_the_top": {"bonds_to_the_slab_Å": {"W1–Si(l)": [2.52, 2.55], "Cl4–Si(l)": [2.09], "Cl6–Si(l)": [2.2]}, "own_bonds_Å": {"W1–Cl2": 2.3, "W1–Cl3": 2.33, "W1–Cl5": 2.29, "W1–Cl6": 2.66}, "bader_charge_e": -1.4, "bader_charges_e": {"W1": 1.46, "Cl2": -0.47, "Cl3": -0.48, "Cl4": -0.74, "Cl5": -0.48, "Cl6": -0.68}, "work_function_eV": {"the_layer_alone": 4.77, "with_it": 5.25}, "moment_of_the_cell_μB": 1.01, "wavenumbers_cm-1": "16i 44 52 60 75 82 88 100 109 127 136 148 170 273 327 333 342 348", "structure_Å": "W1 0.00 0.00 3.95; Cl2 1.41 -0.24 5.75; Cl3 -1.99 0.98 4.66; Cl4 2.73 -2.42 3.77; Cl5 -0.86 -2.11 4.10; Cl6 1.18 2.37 4.17; Si(l) -1.03 1.06 1.90; Si(l) 0.80 -0.56 1.59; Si(l) 3.12 -3.19 1.86; Si(l) 1.80 3.21 2.24"}}, "notes": ["Where a top lies below the reactants or the products, the barrier is only the rise to the higher of those."], "doubts": ["Some of these results are doubtful; see the notes after them."], "notes_on_the_results": {"doubts": ["WCl4* moves an atom of the slab or the layer by 1.5 Å, so it doesn't simply lie on the face as that was cut.", "In rev-vdW-DF2 1 of 5 starts of WCl4* didn't stay as they were. The lowest of those moved an atom of the surface by 1.6 Å, 0.07 eV above the given state.", "Cl* moves an atom of the slab or the layer by 1.48 Å, so it doesn't simply lie on the face as that was cut."]}, "run_times": ["a search for a fragment's layers with the learned potential PET-MAD (113 atoms): 3,032 s on 16 vCPUs (AMD EPYC).", "anneals by molecular dynamics, and relaxations with a learned potential, and not DFT (102 atoms): 103 s on one shared H100.", "relaxations with a learned potential, and not DFT (102 atoms): 2 s on one shared H100.", "rev-vdW-DF2 relaxation of a slab in our DFT code, 5 runs (102 atoms): 54 to 123 s each on 16 vCPUs (AMD EPYC).", "rev-vdW-DF2 single point on a slab in our DFT code, with a search for lower electronic states, 3 runs (102 atoms): 28 to 286 s each on 16 vCPUs (AMD EPYC).", "a search for a fragment's poses with the learned potential PET-MAD (108 atoms): 1,570 s on 16 vCPUs (AMD EPYC).", "a search for a step's saddles with the learned potential PET-MAD (108 atoms): 1,050 s on 16 vCPUs (AMD EPYC).", "rev-vdW-DF2 search for a saddle and its ends in our DFT code, with the learned potential PET-MAD choosing the steps (108 atoms): 2,170 s on 16 vCPUs (AMD EPYC).", "r²SCAN+rVV10 single point on a slab in our DFT code, with a search for lower electronic states (102 atoms): 154 s on 16 vCPUs (AMD EPYC).", "optB88-vdW single point on a slab in our DFT code, with a search for lower electronic states (102 atoms): 45 s on 16 vCPUs (AMD EPYC).", "RPBE single point on a slab in our DFT code, with a search for lower electronic states (102 atoms): 51 s on 16 vCPUs (AMD EPYC).", "rev-vdW-DF2 single point on a slab in our DFT code, with a search for lower electronic states (108 atoms): 187 s on 32 vCPUs (AMD EPYC).", "r²SCAN+rVV10 single point on a slab in our DFT code, with a search for lower electronic states (108 atoms): 344 s on 32 vCPUs (AMD EPYC).", "optB88-vdW single point on a slab in our DFT code, with a search for lower electronic states (108 atoms): 159 s on 32 vCPUs (AMD EPYC).", "RPBE single point on a slab in our DFT code, with a search for lower electronic states (108 atoms): 109 s on 32 vCPUs (AMD EPYC).", "rev-vdW-DF2 force constants of an adsorbate by finite differences in our DFT code (108 atoms): 891 s on 16 vCPUs (AMD EPYC)."]}